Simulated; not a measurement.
{"formula": "CuZrNS", "space_group": "R-3m", "property": "refractive index and optical absorption", "method": {"name": "r²SCAN by independent particles, moved to HSE06's gap, without excitons, local fields, phonons or spin–orbit coupling", "program": "dft", "known_error": "In our tests on 54 crystals with direct gaps over 1.2 eV, it missed the refractive index measured below the gap by 3% on average, while Abbe numbers were about a quarter too high, and absorption near the edge was often only half the measured."}, "notes": ["The onsets share the error of HSE06's gap. In our tests on nine compounds of Cu with an early transition metal, HSE06 was usually too wide, by 0.3 eV on average, and in two such oxides of Ag it was within 0.25.", "Coordinates of k are in the reciprocal axes of the conventional cell.", "The remaining notes are on the crystal's structure and ground state.", "r²SCAN puts Cu's and Ag's filled d levels too high, so such a compound's gap is typically 0.6 to 1.1 eV too narrow, and can close."], "values": {"refractive_index_at_long_wavelengths": 2.88, "electronic_permittivity": 8.31, "refractive_index_at_589_nm": 3.1, "refractive_index_at_589_nm_by_polarisation": {"across c": 3.05, "along c": 3.21}, "birefringence_at_long_wavelengths": 0.138, "birefringence_at_589_nm": 0.165, "abbe_number": null, "onset_of_direct_absorption_at_1_per_μm_eV": 2.94, "onset_above_band_gap_eV": 1.5, "onset_of_direct_absorption_at_10_per_μm_eV": 3.11, "direct_absorption_at_589_nm_per_μm": 0, "efficiency_of_an_ideal_solar_cell_0.5_μm_thick_by_direct_absorption_percent": 2.6}, "structure": {"cell": {"a": 3.666, "c": 29.365}, "sites": [["Cu", "6c", 0, 0, 0.1913], ["Zr", "6c", 0, 0, 0.3773], ["N", "6c", 0, 0, 0.304], ["S", "6c", 0, 0, 0.1091]], "relaxed_in": "r²SCAN", "starting_structure": "a calculated one from the Alexandria database"}, "ground_state": {"method": "r²SCAN", "program": "dft", "energy_above_hull_meV_per_atom": 43, "magnetic_order": "none"}, "notes_on_the_results": {"notes": ["Every transition is moved up by 1.06 eV, which makes the least direct gap 2.46 eV, as in HSE06. The band gap in HSE06 is 1.44 eV, and without phonons nothing is absorbed between the two.", "The transition across r²SCAN's least direct gap, at a point near k = (0.33, 0.33, 0.06), is weak: its Kane energy 2|p|²/m is 0.01 eV, as a mean over polarisations (0.00 across c and 0.04 along c). No transition at that point up to 3.0 eV higher has a mean Kane energy of 1 eV.", "Direct absorption that is under 1 per μm, but can still matter in a thick piece, begins at the least direct gap of 2.46 eV.", "The polarisations' onsets lie close together: their spread, from where one reaches 1 per μm to where all do, is 0.07 eV.", "Up to 9 eV, the mean ε₂, smoothed by 0.1 eV, has peaks of 7.3 at 3.8 eV, 10 at 5.2 eV and 9.7 at 8.0 eV.", "The mean index rises by 0.2126 from 656 to 486 nm, for an Abbe number of 9.9, which doesn't count, since the crystal absorbs at or near those wavelengths.", "Sunlight (AM1.5G) offers 31.1 mA/cm² above the band gap of 1.44 eV, of which a film 500 nm thick on a mirror, with no reflection at its front, absorbs 2.6 by direct transitions. With only the radiative loss of a perfect absorber with that gap, a film's efficiency would be 2.6%. With so indirect a gap a real film also absorbs with a phonon's help, as silicon does, and could be far more efficient."]}, "run_times": {"this_property": ["HSE06 single point with band energies (8 atoms, 169 k-points, bands at 3 k-points): 22 s on 16 vCPUs (AMD EPYC).", "r²SCAN single point with independent-particle optics, 2 runs (8 atoms, 432 k-points): 15 s (1 k-point for the optics, 22 empty bands) and 6.0 min (35 empty bands, k·p interpolation between the k-points) on 4 vCPUs (AMD EPYC).", "Together these used 31 vCPU-minutes."]}}